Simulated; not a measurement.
{"formula": "Sb2Te2S", "space_group": "R-3m", "property": "point defect", "of": {"defect": "interstitial Sb"}, "method": {"name": "r²SCAN+rVV10 supercell at one k-point, searched from several starting structures in PBEsol, corrected for its size, and set against HSE06's band edges", "program": "VASP 6.6.1, with our DFT code for the band edges and the permittivity, and pydefect 0.10.1 for the correction", "known_error": "This sort of defect wasn't checked systematically, but donors' levels deeper than 0.1 eV were 0.4 eV from measured ones on average, and anion vacancies' 0.6 eV; formation energies were 0.5 eV off for Schottky and Frenkel pairs, nearly all in halides, and a like calculation of neutral oxygen vacancies was 0.8 eV off."}, "notes": ["Only its likeliest places were calculated, so a lower one may have been missed. Only the nearest neighbours are listed, so longer bonds may be left out.", "The remaining notes are on the crystal's structure and ground state.", "Without spin–orbit coupling, a narrow gap in r²SCAN+rVV10 of a compound of Sb, Te, Hg or Tl can be too wide as well as too narrow.", "With spin–orbit coupling a gap in r²SCAN+rVV10 is usually too narrow, so it needn't be nearer the real one than the gap without."], "caution": "Some of these results are doubtful; see the notes after them.", "values": {"host_band_gap_eV": 0.46, "stable_charges": [3, 2, 1, 0], "further_charges_may_be_stable": true, "transition_levels": [{"charges": "+3/+2", "above_valence_band_eV": 0.45, "below_conduction_band_eV": 0.01, "kind": "shallow donor"}, {"charges": "+2/+1", "above_valence_band_eV": 0.45, "below_conduction_band_eV": 0.0, "kind": "shallow donor"}, {"charges": "+1/0", "above_valence_band_eV": 0.46, "below_conduction_band_eV": 0.0, "kind": "shallow donor"}], "formation_energy_with_fermi_level_at_valence_band_top_eV": {"+3": 0.77, "+2": 1.22, "+1": 1.67, "0": 2.13}, "formation_energy_with_fermi_level_in_mid_gap_eV": 1.46, "growth_for_these_energies": {"favours_the_defect": "most", "chemical_potentials_from_elements_at_0_K_eV": {"Sb": -0.02}, "in_equilibrium_with": ["solid Sb₂S₃ from the Materials Project", "solid Sb₈Te₉"]}, "opposite_growth": {"chemical_potentials_from_elements_at_0_K_eV": {"Sb": -0.32}, "in_equilibrium_with": ["elemental Te", "solid Sb₂S₃ from the Materials Project"], "adds_to_formation_energy_eV": 0.3}}, "structure": {"cell": {"a": 4.156, "c": 30.055}, "sites": [["Sb", "6c", 0, 0, 0.3887], ["Te", "6c", 0, 0, 0.2199], ["S", "3a", 0, 0, 0]], "relaxed_in": "r²SCAN+rVV10", "starting_structure": "a calculated one from the Alexandria database"}, "ground_state": {"method": "r²SCAN+rVV10", "program": "our DFT code", "energy_above_hull_meV_per_atom": 2, "magnetic_order": "none"}, "notes_on_the_results": {"notes": ["Charges from +3 to +1 were calculated, in a supercell of 50 atoms whose images lie 11.0 Å apart. There, at one mean-value k-point, away from Γ, VASP relaxed 13 defect structures with PBEsol, and then, with r²SCAN+rVV10, the best at each charge that the defect held. A relaxation stops, often at its first step in the second functional, once it is predicted to gain under 4 meV more in the first or 8 meV in the second, and that gain is counted. One that runs out of steps may have up to 50 meV left. The size correction (after Kumagai and Oba) uses a static permittivity of 17 to 156 by axis, from our DFT code's perturbation theory with r²SCAN. That functional gives this crystal a direct gap of only 0.30 eV, so the permittivity is a rough one, from a coarse k-mesh that avoids the points of high symmetry.", "Aligned by the mean electrostatic potential, HSE06's valence-band top lies 0.14 eV below r²SCAN+rVV10's, and its conduction-band bottom 0.07 eV above r²SCAN+rVV10's, whose gap is 0.25 eV with the supercell's settings. Spin–orbit coupling is left out, and may narrow that gap by up to a few tenths of an eV. Unless it is said below, a deep level stays put while those edges move, so its depth changes by that edge's shift.", "The level (+3/+2) is shallow: no deeper state of its electron was found by a search that began in PBEsol, and a hydrogen-like model with a calculated band mass of 0.14 free-electron masses binds it by under 0.01 eV. The level (+2/+1) is shallow: no deeper state of its electron was found by a search that began in PBEsol, and a hydrogen-like model with a calculated band mass of 0.14 free-electron masses binds it by under 0.01 eV. The level (+1/0) is shallow: no supercell had that charge, and a hydrogen-like model with a calculated band mass of 0.14 free-electron masses binds it by under 0.01 eV.", "At a charge of +3, it has 6 Te at 2.99 Å and 2 Sb at 3.59 Å.", "At a charge of +1 it or the atoms near it can rearrange, but the best such structure that was found misses being stable by 0.20 eV where it comes nearest: it has 5 Te at 2.76 to 3.25 Å and 1 Sb at 2.92 Å, and one Te atom has moved 1.0 Å away from it.", "These energies put the crystal 2 meV per atom above its competing phases of other formulas, which is within the functional's error, so it is taken as level with them, which narrows the chemical potentials' range or fixes them. From its element at 0 K, whatever else that would form, it costs 0.02 eV less.", "No run was made at a charge of 0, so a deeper state there isn't ruled out. No run was made at a negative charge, since the search stops where PBEsol shows no level of the defect's own for more electrons, so such a state isn't ruled out. The search stops at a charge of +3, though the defect has more electrons to lose. So a level may be missing, and the formation energy too high where the Fermi level is low."]}, "run_times": {"this_property": ["Our DFT code, r²SCAN single point, 2 runs (5 atoms): 6 s (100 k-points) and 8 s (338 k-points) on 4 vCPUs (AMD EPYC).", "Our DFT code, r²SCAN single point with band energies, 4 runs (5 atoms): from 4 s (121 k-points, bands at 4 k-points) to 7 s (169 k-points, bands at 88 k-points) on 4 vCPUs (AMD EPYC), summing to 23 s.", "Our DFT code, HSE06 single point with band energies (5 atoms, 100 k-points, bands at 4 k-points): 38 s on 16 vCPUs (AMD EPYC).", "Our DFT code, r²SCAN DFPT permittivity and Born charges with their ground state (5 atoms, 64 k-points): 3.6 min on 4 vCPUs (AMD EPYC).", "Our DFT code, r²SCAN DFPT Γ-point phonons with their ground state (5 atoms, 64 k-points): 7.0 min on 4 vCPUs (AMD EPYC).", "pydefect, finite-size charge corrections, 15 runs: 2 to 4 s each on 4 vCPUs, summing to 43 s.", "Its runs, timed or not, include those on the perfect crystal, and any on an element, but not those behind its hull of competing phases."]}}